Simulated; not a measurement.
{"step": "CoH(PF3)4* + H* → Co(PF3)4* + H2*", "face": "CoSi₂(110)", "about": "Part of a network of reactions for the thermal atomic layer deposition of CoSi2 on itself. The slab was cut from the crystal at rev-vdW-DF2's lattice (a = 5.349 Å), and is 7.6 Å thick, with its lowest 60% of atoms held and Co and Si outermost. In rev-vdW-DF2 its surface energy is 16% above that of the lowest face that was tried, (111), at chemical potentials midway between those of the film's equilibria with its two neighbouring solids. In rev-vdW-DF2's tests of this slab with Cl, CO and an adatom, a finer k-mesh than the energies' moved an energy of adsorption by up to 0.03 eV (1.8%), a wider cell (where the site was the same) by 0.02 eV (1.3%), and more held layers by 0.03 eV (1.8%), where the percentages are of those energies' mean size.", "method": "Plane-wave PAW DFT in our DFT code. rev-vdW-DF2 made the structures and vibrations, from starts that learned potentials proposed, and r²SCAN+rVV10, optB88-vdW and RPBE are single points on those structures. optB88-vdW is close kin to rev-vdW-DF2, so their agreement shows little, and RPBE has no dispersion, so it binds large fragments too weakly. A star marks what is adsorbed. Each fragment is alone in its cell on a clean face, where a film that grows is crowded and rough. Energies are electronic, with no zero-point energy unless they say so. The slab is Co40Si80, with its lowest 72 atoms held, in a cell of 1.62 nm² by 27.5 Å, with a dipole correction. Its k-mesh is 2×2 shifted for structures and 2×2 shifted for energies, which are extrapolated from a Gaussian smearing of 0.2 eV. Each energy had a search for lower electronic states. rev-vdW-DF2's also tested for a magnet, and the other methods have spin only where it found one. Wavenumbers are with the slab held still, so by the reduced mass the stretch of a bond to one of its atoms is too low, by up to about half where that atom is much the lighter. Reactants and products are each at their lowest found, and apart, from runs that aren't among those timed here. For a metal complex that any cycle doses, a whole silane, H2, O2, O3 and N2O, that is only among the forms in which it lands from the gas. Atoms count as bonded within 1.22 times the sum of their covalent radii plus 0.1 Å, and hollows of different stacking aren't told apart.", "search": "The learned potential PET-MAD began 18 scans and 40 guesses with the bonds half made, and refined the lowest, which it also tried at 24 other places. Another learned potential climbed from 32 copies of the lowest tops. DFT tried 4 of the lowest paths, and a lower one may exist. Moves between sites and conformers are taken to be faster than the step. One calculator jumped between all these structures, which is the likely cause of any warning on its trajectory's energy.", "known_errors": ["Against 15 barriers of small molecules on Ru, Rh, Ir and NiAl, derived from measurements (three are those of functionals that match molecular beams, one of them RPBE), the mean absolute error was 0.41 eV (46% of the mean size) in rev-vdW-DF2, 0.50 (55%) in r²SCAN+rVV10, 0.35 (39%) in optB88-vdW and 0.16 (18%) in RPBE. On average rev-vdW-DF2 put the 7 from the gas 0.56 eV (77%) too low, the 5 splittings on the surface 0.29 eV (31%) too low and the 3 recombinations 0.28 eV (22%) too high. In rev-vdW-DF2, 29 differences between them of over 0.2 eV (0.87 on average) were 58% off, and 86% had the right sign. So rev-vdW-DF2 missed our pass mark (0.2 eV and 25%, with differences under 50% off and 85% right in sign). RPBE met it. Trends between faces are barely tested. No measured case had a halogen, a precursor or a large ligand, or was on Mo or a silicide.", "In all 26 whole reactions that were checked against tabulated enthalpies (of metal halides, carbonyls and RuO₄), all four methods put the way from the gaseous precursor to the film too far uphill, by a mean 1.6 to 1.9 eV a molecule (47% to 57% of the mean size). Their spread doesn't show this error, and how it's shared among the steps is unknown.", "A random 162 steps were searched again on PET-MAD alone, about three times as hard and from another seed. In rev-vdW-DF2 its top was over 0.1 eV lower (about 14% of a typical barrier) in 24, and that much higher in 11. Only 10 of the lower ones were converged saddles that lead to the products, and those were at most 0.5 eV lower.", "As a test of the program alone, VASP made r²SCAN+rVV10 single points on the same structures for 1099 steps of smaller fragments without spin. Its barriers differed from our DFT code's by a mean 0.004 eV (0.6% of their mean size), and by at most 0.03."], "outcome": "The top is a saddle that was converged on DFT's forces, with a negative curvature along its mode. DFT relaxations from its two sides gave the structures before and after it. Those could stop at 0.05 eV/Å, so either may be a shelf and no true minimum.", "top_above_the_reactants_eV": {"rev-vdW-DF2": 0.67, "r²SCAN+rVV10": 0.9, "optB88-vdW": 0.65, "RPBE": 0.83, "range": "0.25 eV, 33% of their mean size (0.25 eV without RPBE)"}, "reaction_energy_eV": {"rev-vdW-DF2": 0.46, "r²SCAN+rVV10": 0.55, "optB88-vdW": 0.4, "RPBE": 0.9, "range": "0.50 eV, 87% of their mean size (0.15 eV without RPBE)", "signs": "agree"}, "rates": {"about": "By transition-state theory, at kT/h over the highest in free energy of the top and the two sides, with no tunnelling, diffusion or count of equivalent paths. Where two fragments meet, a constant is per site, and is to be multiplied by both coverages. The adsorbate's atoms vibrate harmonically on a rigid slab, with imaginary modes and those under 50 cm⁻¹ raised to that, which understates the entropy of what is loosely bound.", "°C": [200, 300, 400], "forward": {"rev-vdW-DF2_zero_point_change_to_the_top_eV": -0.09, "rev-vdW-DF2_prefactor_over_the_top_at_300_°C_per_s": "2.3e+13", "log10_rate_constant_per_s": {"rev-vdW-DF2": [7.1, 8.3, 9.2], "r²SCAN+rVV10": [4.6, 6.2, 7.4], "optB88-vdW": [7.4, 8.5, 9.3], "RPBE": [3.5, 5.3, 6.6], "range": [3.9, 3.2, 2.7], "range_without_RPBE": [2.8, 2.3, 1.9]}}, "backward": {"rev-vdW-DF2_zero_point_change_to_the_top_eV": -0.08, "rev-vdW-DF2_prefactor_over_the_top_at_300_°C_per_s": "2.2e+13", "log10_rate_constant_per_s": {"rev-vdW-DF2": [11.9, 12.2, 12.4], "r²SCAN+rVV10": [10.4, 10.9, 11.3], "optB88-vdW": [11.5, 11.9, 12.1], "RPBE": [13.0, 13.1, 13.1], "range": [2.6, 2.2, 1.8], "range_without_RPBE": [1.5, 1.3, 1.1]}}}, "in_rev-vdW-DF2": {"apart": {"CoH(PF3)4*": "no bond to the slab", "H*": "H to 1 Co and 1 Si", "Co(PF3)4*": "no bond to the slab", "H2*": "H to 1 Co (×2)"}, "along_the_path": {"before": {"eV_against_the_top_on_the_structures_mesh": -0.64, "parting_Co1–H18_Å": 1.51, "forming_H18–H19_Å": 2.59, "bonded": "H to 1 Co and 1 Si"}, "top": {"eV_against_the_top_on_the_structures_mesh": 0.0, "parting_Co1–H18_Å": 2.3, "forming_H18–H19_Å": 0.91, "bonded": "H to 1 Co"}, "after": {"eV_against_the_top_on_the_structures_mesh": 0.0, "parting_Co1–H18_Å": 2.57, "forming_H18–H19_Å": 0.89, "bonded": "H to 1 Co (×2)"}}, "at_the_top": {"bonds_to_the_slab_Å": {"H19–Co(s)": [1.59]}, "own_bonds_Å": {"Co1–P3": 2.05, "F2–P3": 1.59, "P3–F4": 1.6, "P3–F5": 1.6, "Co1–P7": 2.06, "F6–P7": 1.58, "P7–F8": 1.6, "P7–F9": 1.6, "Co1–P11": 2.06, "F10–P11": 1.58, "P11–F12": 1.6, "P11–F13": 1.6, "Co1–P15": 2.07, "F14–P15": 1.58, "P15–F16": 1.58, "P15–F17": 1.58}, "bader_charge_e": -0.57, "bader_charges_e": {"Co1": -0.05, "F2": -0.79, "P3": 2.25, "F4": -0.82, "F5": -0.82, "F6": -0.79, "P7": 2.27, "F8": -0.81, "F9": -0.81, "F10": -0.79, "P11": 2.27, "F12": -0.81, "F13": -0.81, "F14": -0.79, "P15": 2.38, "F16": -0.79, "F17": -0.79}, "work_function_eV": {"clean": 5.1, "with_it": 5.88}, "d_band_centre_of_the_bonded_atoms_when_clean_eV": -1.16, "largest_move_of_a_slab_atom_Å": 0.16, "wavenumbers_cm-1": "186i 8 10 17 29 30 34 44 45 46 47 53 54 68 70 92 169 175 177 204 206 209 216 217 218 244 329 339 339 341 344 346 356 358 390 391 394 457 489 496 499 500 658 744 747 755 765 770 784 795 802 804 836 837 858 1504 2193", "structure_Å": "Co1 0.00 0.00 4.27; F2 -2.52 1.82 4.82; P3 -1.60 1.16 3.71; F4 -2.79 0.56 2.83; F5 -1.40 2.49 2.84; F6 2.75 1.25 5.25; P7 1.87 0.83 4.01; F8 2.05 2.18 3.18; F9 3.01 0.01 3.24; F10 -0.34 -3.00 5.25; P11 -0.20 -2.03 4.01; F12 -1.44 -2.63 3.18; F13 0.92 -2.87 3.24; F14 -1.48 -0.40 7.04; P15 -0.17 0.12 6.33; F16 -0.09 1.53 7.04; F17 0.88 -0.64 7.25; H18 0.26 -0.19 2.00; H19 0.91 -0.66 1.56; Co(s) 0.31 -0.22 0.15"}}, "notes": ["CoH(PF3)4* is taken as it lands from the gas, with no full bond from its Co to the slab. A form with one may be much lower, and may be the one in which it lands on another face.", "Whatever has over nine atoms other than H is in a wider cell than the rest. Each energy is taken against its own cell's clean slab.", "In RPBE the top lies below the reactants or the products, so the barrier is only the rise to the higher of those."], "run_times": ["a search for a fragment's poses with the learned potential PET-MAD (138 atoms): 1,746 s on 16 vCPUs (Intel Xeon).", "a search for a step's saddles with the learned potential PET-MAD (139 atoms): 3,349 s on 16 vCPUs (AMD EPYC).", "rev-vdW-DF2 search for a saddle and its ends in our DFT code, with the learned potential PET-MAD choosing the steps, 2 runs (139 atoms): 831 to 8,257 s each on 16 vCPUs (AMD EPYC, Intel Xeon).", "rev-vdW-DF2 relaxation of a slab in our DFT code (120 atoms): 55 s on 16 vCPUs (AMD EPYC).", "rev-vdW-DF2 single point on a slab in our DFT code, with a search for lower electronic states, 3 runs (120 to 139 atoms): 70 to 1,112 s each on 16 vCPUs (AMD EPYC, Intel Xeon).", "r²SCAN+rVV10 single point on a slab in our DFT code, with a search for lower electronic states, 2 runs (120 to 139 atoms): 239 to 271 s each on 16 vCPUs (AMD EPYC, Intel Xeon).", "optB88-vdW single point on a slab in our DFT code, with a search for lower electronic states, 2 runs (120 to 139 atoms): 33 to 77 s each on 16 vCPUs (AMD EPYC).", "RPBE single point on a slab in our DFT code, with a search for lower electronic states, 2 runs (120 to 139 atoms): 49 to 123 s each on 16 vCPUs (AMD EPYC, Intel Xeon).", "searches for saddles and their ends with a learned potential, and not DFT (139 atoms): 22 s on one shared H100.", "rev-vdW-DF2 force constants of an adsorbate by finite differences in our DFT code, 4 runs (139 atoms): 704 to 2,059 s each on 16 vCPUs (AMD EPYC, Intel Xeon)."]}